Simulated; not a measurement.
{"formula": "LaCuSe2", "space_group": "P2_1/c", "property": "a calculation that gave no result", "of": {"calculation": "band gap's change with temperature"}, "method": {"name": "the non-adiabatic theory of Allen, Heine and Cardona, with r²SCAN's electrons and harmonic phonons from displaced atoms in a supercell", "program": "VASP 6.6.1, and our DFT code for the ground state and the response to a field"}, "notes": ["The remaining notes are on the crystal's structure and ground state.", "r²SCAN puts Cu's and Ag's filled d levels too high, so such a compound's gap is typically 0.6 to 1.1 eV too narrow, and can close."], "structure": {"cell": {"a": 6.853, "b": 7.596, "c": 7.24, "beta": 97.26}, "sites": [["La", "4e", 0.191, 0.0503, 0.2999], ["Cu", "4e", 0.4314, 0.6571, 0.452], ["Se", "4e", 0.0901, 0.7249, 0.4985], ["Se", "4e", 0.4088, 0.1144, 0.7229]], "relaxed_in": "r²SCAN", "starting_structure": "a measured one from the Crystallography Open Database"}, "ground_state": {"method": "r²SCAN", "program": "our DFT code", "energy_above_hull_meV_per_atom": 0, "magnetic_order": "none"}, "notes_on_the_results": {"notes": ["In VASP's runs for the vibrations, its electrons didn't reach self-consistency within our tolerance and number of steps."]}, "run_times": {"this_calculation": ["Our DFT code, r²SCAN single point (16 atoms, 60 k-points): 25 s on 4 vCPUs (AMD EPYC).", "Our DFT code, r²SCAN single point, 7 runs (16 atoms, 108 k-points): 7 to 14 s each on 16 vCPUs, summing to 84 s.", "Our DFT code, r²SCAN DFPT permittivity and Born charges with their ground state (16 atoms, 60 k-points, further k-points of its own for the field's response): 2.5 min on 16 vCPUs (AMD EPYC).", "The learned potential PET-MAD, relaxation, and quasi-harmonic phonons in supercells (16-atom unit cell): 1.9 min on 16 vCPUs (AMD EPYC).", "Our DFT code, r²SCAN single point with band energies, 7 runs (16 atoms, 36 k-points): from 6 s (bands at 36 k-points) to 23 s (bands at 56 k-points) on 16 vCPUs, summing to 98 s.", "The learned potential PET-OMat, relaxation, and quasi-harmonic phonons in supercells (16-atom unit cell): 1.7 min on 16 vCPUs (AMD EPYC)."]}}